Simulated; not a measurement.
{"formula": "Eu2BrClF2", "space_group": "P4mm", "property": "band gap", "method": {"name": "HSE06, without phonons or spin–orbit coupling", "program": "our DFT code", "known_error": "In our tests on three rock-salt chalcogenides of divalent europium, HSE06's gap was 1 to 1.5 eV narrower than the measured one, and we have no test on its other compounds."}, "notes": ["The least direct gap is taken within one spin.", "With divalent europium this gap depends on the code: VASP's is usually about 0.3 eV narrower than our DFT code's.", "HSE06 with spin–orbit coupling isn't set up here for magnets.", "The remaining notes are on the crystal's structure and ground state.", "r²SCAN can make the volume of a compound of divalent Eu 5% too small.", "r²SCAN puts europium's filled 4f states too high, so the real gap may be much wider than r²SCAN's.", "r²SCAN can choose the wrong magnetic order, or give one to a crystal that really has none."], "caution": "The crystal's structure or ground state is in some doubt; see the notes after the results.", "structure": {"cell": {"a": 4.127, "c": 7.238}, "sites": [["Eu", "1a", 0, 0, 0], ["Eu", "1b", 0.5, 0.5, 0.3911], ["Br", "1a", 0, 0, 0.5595], ["Cl", "1b", 0.5, 0.5, 0.857], ["F", "2c", 0.5, 0, 0.1982]], "relaxed_in": "r²SCAN", "starting_structure": "a calculated one, made by putting other elements into a structure from the Materials Project or the Crystallography Open Database and relaxing it with the learned potential PET-OMat"}, "values": {"band_gap_eV": 3.2, "gap_type": "indirect, but nearly direct", "valence_top_at": "A", "conduction_bottom_at": "Γ", "least_direct_gap_eV": 3.23, "least_direct_gap_at": "Γ", "band_gap_with_spin_orbit_eV": null}, "ground_state": {"method": "r²SCAN", "program": "our DFT code", "energy_above_hull_meV_per_atom": 6, "band_gap_eV": 1.15, "magnetic_order": "ferromagnetic", "kind_of_order_is_decided_in_this_method": false}, "notes_on_the_results": {"notes": ["Both edges belong to the majority spin.", "The remaining notes are on the crystal's structure and ground state.", "The magnetic order is undecided, since the lowest states are too close to rank with confidence.", "The gap depends on the order: in r²SCAN and on the same k-points, another state, with opposed spins and no net moment, has a gap that is 0.15 eV wider."]}, "run_times": {"this_property": ["Our DFT code, HSE06 single point with band energies (6 atoms, 75 k-points, bands at 5 k-points, spin-polarised): 23 s on 16 vCPUs (Intel Xeon)."]}}